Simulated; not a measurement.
{"formula": "La2WO6", "space_group": "P2_12_12_1", "property": "Bader charges", "method": {"name": "r²SCAN, with Bader's analysis of the density", "program": "our DFT code", "known_error": "In our tests on over 100 crystals, our DFT code's and VASP's mean charges of an element differed by 0.01 e in the median, and by about 0.3 e at most, in perchlorates, where our DFT code's match a calculation with all the electrons."}, "notes": ["Sites are numbered by element in the order of the structure's list, and are given only where an element's atoms differ by 0.05 e or more.", "A Bader charge is not an oxidation state: in a salt it's usually smaller, and in an alloy it also counts how the atoms share the space.", "Our own script averages the atoms' charges, and gives any maximum of the density on a bond between two like atoms of a non-metal or metalloid to those atoms.", "The values leave out spin–orbit coupling.", "The remaining notes are on the crystal's structure and ground state.", "A crystal with this formula and space group has been made, but this one began from another, predicted structure, and needn't have the same arrangement of atoms.", "In a wide-gap oxide of Ti, V, Nb, Ta, Mo or W, the gap in r²SCAN is typically 0 to 15% below the measured edge of absorption, by our tests."], "structure": {"cell": {"a": 5.473, "b": 9.418, "c": 10.378}, "sites": [["La", "4a", 0.0276, 0.1051, 0.4583], ["La", "4a", 0.0241, 0.2202, 0.8657], ["W", "4a", 0.0413, 0.4963, 0.3555], ["O", "4a", 0.0647, 0.8527, 0.0211], ["O", "4a", 0.1727, 0.9513, 0.2771], ["O", "4a", 0.1803, 0.6343, 0.2455], ["O", "4a", 0.2041, 0.6359, 0.8245], ["O", "4a", 0.2151, 0.1099, 0.0606], ["O", "4a", 0.2526, 0.5884, 0.4897]], "relaxed_in": "r²SCAN", "starting_structure": "a calculated one from the Alexandria database"}, "values": {"mean_charges_e": {"La": 2.22, "W": 3.12, "O": -1.26}, "charges_of_unlike_sites_e": {"O1": -1.28, "O2": -1.21, "O3": -1.23, "O4": -1.25, "O5": -1.29, "O6": -1.31}, "mean_basin_volumes_Å3": {"La": 18.7, "W": 8.7, "O": 14.6}}, "ground_state": {"method": "r²SCAN", "program": "our DFT code", "energy_above_hull_meV_per_atom": 0, "magnetic_order": "none"}, "run_times": {"this_property": ["Our DFT code, r²SCAN single point with Bader charges (36 atoms, 72 k-points): 44 s on 16 vCPUs (AMD EPYC)."]}}